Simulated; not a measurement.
{"subject": "Segregation of S in place of Si to the coincidence interface of C54 TiSi2(001) with Ta-terminated WC-type TaN(0001)", "series": ["Guests in place of Si at the coincidence interface of C54 TiSi2(001) with Ta-terminated WC-type TaN(0001), in which the guest changes", "S in place of Si at the interfaces of TiSi2 (C54), in which the other material or the faces that meet changes"], "method": "Plane-wave PAW r²SCAN, at a cutoff of 510 eV, with no spin–orbit coupling, zero-point energy or entropy. The periodic cell has 259 sites and one guest for every 1.38 nm² of the interface, 12.6 Å from its images. Its size is fixed, and its second interface, whose atoms are held, is 13.0 Å away across the TiSi2. The learned potential PET-MAD proposed forms at the interface from 112 starts. r²SCAN relaxed 7 of those forms, mostly the likeliest to be lowest. The perfect crystal, in a cell of 96 sites, was searched likewise. Throughout, the perfect crystal included, the guest replaces one Si atom. It may prefer another sort of site, which isn't compared here. A guest beside a vacancy wasn't tried, and a large one may lie lower there. Nor was it tried on the sites of the TaN or inside that, where it may lie lower. Relaxations ran to 0.015 eV/Å, looser than the program's default, on 4 k-points with a Gaussian smearing of 0.25 eV. Each energy is a single point on 19 k-points, at a smearing of 0.15 eV, with a search for lower electronic states, extrapolated to no smearing. In those the program solves a few k-points and interpolates to the rest, which isn't its default, and the search's trials take a coarser mesh. The other cells' meshes are about as dense. The other methods are such single points on r²SCAN's lowest structures, scaled to their own volume of TiSi2: PBEsol (480 eV, lengths × 0.996) and RPBE (480 eV, lengths × 1.0114). Neighbours are an element's atoms up to 1.25 times as far as its nearest. A segregation energy is a form's energy less that of the guest's lowest form in the perfect crystal, so a negative one means that the interface binds it. Whether the guest would dissolve or precipitate isn't tested.", "known_errors": "In our tests on 6 cases at interfaces, twice the area moved the lowest segregation energy by 0.04 eV on average (8% of the mean size, and at most 0.11 eV), and the change in the work of separation by 0.07 eV on average (8% of the mean size, and at most 0.18 eV). Harder searches on other potentials found a form over 0.05 eV lower, in the bulk or at the interface, in none of 20 random cases, and on the faces in 4 of 20. None of those tests had a compound wire or SiO2. ", "lab_check": "Too few measurements could be compared to pass or fail our segregation energies at interfaces. Against the only one, a loosely measured enthalpy at Al's interface with Al₂O₃, r²SCAN bound the guest too weakly, by 57% of the measured size.", "clean_interface": {"method": "r²SCAN", "surface_cells_of_wire_and_partner": [7, 19], "angle_between_their_shortest_lattice_vectors_deg": 4.2, "wire_strain_percent": 0, "partner_principal_strains_percent": [-1.2, -1.8], "wire_thickness_A": 13.0, "partner_thickness_A": 11.1, "wire_atoms_in_a_full_layer": 21, "wire_atoms_added_at_the_interface": 0, "wires_outer_layers": [{"atoms": 21, "spacing_from_the_partners_first_layer_A": 2.35}], "pairs_across_the_interface": {"Si-N": {"shortest_A": 3.7}, "Si-Ta": {"shortest_A": 2.55, "within_3.37_A": {"pairs_per_nm2": 26.2, "mean_A": 2.8}}, "Ti-N": {"shortest_A": 3.95}, "Ti-Ta": {"shortest_A": 2.62, "within_3.96_A": {"pairs_per_nm2": 21.8, "mean_A": 3.23}}}, "work_of_separation_J_m2": 4.22, "work_of_parting_one_layer_within_the_wire_J_m2": 2.88, "found_by": "learned potentials' searches over translations and the number of the wire's formula units, with the lowest forms relaxed in r²SCAN. The orientation and termination were chosen, and the interface was kept sharp."}, "doubts": ["Some of these results are doubtful; see the notes after them."], "in_the_perfect_crystal": [{"form": "in place of Si", "r²SCAN": {"site_without_the_guest": {"neighbours": "5 Si at a mean 2.66 Å and 5 Ti at a mean 2.67 Å", "Voronoi_volume_A3": 13.9}, "guest_to_neighbours_A": {"Ti": [2.47, 2.48, 2.66, 2.66, 2.74], "Si": [2.63, 2.64, 2.71, 2.92, 2.92, 3.22, 3.22, 3.24, 3.25]}, "guest_Voronoi_volume_A3": 14.2, "largest_move_of_the_host_A": 0.13, "guest_Bader_charge_e": -1.15}}], "at_the_interface": [{"form": "in place of Si, 1.5 Å from the plane", "such_places_per_nm2": 0.73, "r²SCAN": {"site_without_the_guest": {"neighbours": "3 Si at a mean 2.59 Å, 4 Ti at a mean 2.60 Å and 1 Ta at a mean 2.55 Å", "Voronoi_volume_A3": 14.1}, "guest_to_neighbours_A": {"Ti": [2.42, 2.46, 2.47, 2.53], "Si": [2.47, 3.02, 3.04], "Ta": [2.49]}, "guest_Voronoi_volume_A3": 14.3, "largest_move_of_the_host_A": 0.45, "guest_Bader_charge_e": -1.32, "segregation_energy_eV": -1.35}}, {"form": "in place of Si, 1.5 Å from the plane", "such_places_per_nm2": 0.73, "r²SCAN": {"site_without_the_guest": {"neighbours": "3 Si at a mean 2.56 Å, 4 Ti at a mean 2.63 Å and 1 Ta at a mean 2.55 Å", "Voronoi_volume_A3": 14.1}, "guest_to_neighbours_A": {"Ti": [2.41, 2.5, 2.51, 2.57], "Ta": [2.47], "Si": [2.48, 2.95, 2.97]}, "guest_Voronoi_volume_A3": 14.3, "largest_move_of_the_host_A": 0.36, "guest_Bader_charge_e": -1.31, "segregation_energy_eV": -1.12}}, {"form": "in place of Si, 3.3 Å from the plane", "such_places_per_nm2": 0.73, "r²SCAN": {"site_without_the_guest": {"neighbours": "5 Ti at a mean 2.66 Å and 9 Si at a mean 2.93 Å", "Voronoi_volume_A3": 14.4}, "guest_to_neighbours_A": {"Ti": [2.47, 2.48, 2.64, 2.64, 2.67], "Si": [2.73, 2.81, 2.88, 2.97, 3.06, 3.16, 3.23, 3.29, 3.38]}, "guest_Voronoi_volume_A3": 14.9, "largest_move_of_the_host_A": 0.37, "guest_Bader_charge_e": -1.17, "segregation_energy_eV": -0.53}}, {"form": "in place of Si, 1.4 Å from the plane", "such_places_per_nm2": 0.73, "r²SCAN": {"site_without_the_guest": {"neighbours": "5 Si at a mean 2.77 Å, 2 Ta at a mean 2.77 Å and 4 Ti at a mean 2.79 Å", "Voronoi_volume_A3": 15.1}, "guest_off_that_site_A": 0.68, "guest_to_neighbours_A": {"Ti": [2.41, 2.44, 2.52, 2.52], "Ta": [2.48], "Si": [2.59, 2.96, 2.99, 2.99, 3.13]}, "guest_Voronoi_volume_A3": 14.3, "largest_move_of_the_host_A": 1.03, "guest_Bader_charge_e": -1.28, "segregation_energy_eV": -0.45}}, {"form": "in place of Si, 1.1 Å from the plane (the roomiest site)", "such_places_per_nm2": 0.73, "r²SCAN": {"site_without_the_guest": {"neighbours": "3 Si at a mean 2.73 Å, 4 Ti at a mean 2.75 Å and 3 Ta at a mean 2.81 Å", "Voronoi_volume_A3": 15.4}, "guest_off_that_site_A": 0.57, "guest_to_neighbours_A": {"Ti": [2.42, 2.49, 2.52, 2.66], "Ta": [2.5], "Si": [2.69, 2.89, 2.98, 3.14, 3.17, 3.21]}, "guest_Voronoi_volume_A3": 15.1, "largest_move_of_the_host_A": 0.4, "guest_Bader_charge_e": -1.23, "segregation_energy_eV": -0.42}}, {"form": "in place of Si, 3.4 Å from the plane", "such_places_per_nm2": 0.73, "r²SCAN": {"site_without_the_guest": {"neighbours": "6 Si at a mean 2.77 Å and 5 Ti at a mean 2.66 Å", "Voronoi_volume_A3": 14.1}, "guest_to_neighbours_A": {"Ti": [2.41, 2.44, 2.59, 2.72, 2.74], "Si": [2.55, 2.73, 2.89, 2.92, 3.03, 3.14, 3.18]}, "guest_Voronoi_volume_A3": 14.3, "largest_move_of_the_host_A": 0.19, "guest_Bader_charge_e": -1.15, "segregation_energy_eV": -0.35}}, {"form": "in place of Si, 3.4 Å from the plane (the tightest site)", "such_places_per_nm2": 0.73, "r²SCAN": {"site_without_the_guest": {"neighbours": "5 Si at a mean 2.59 Å and 5 Ti at a mean 2.68 Å", "Voronoi_volume_A3": 13.6}, "guest_to_neighbours_A": {"Si": [2.39, 2.64, 2.71, 2.88, 2.9], "Ti": [2.46, 2.5, 2.68, 2.69, 2.74]}, "guest_Voronoi_volume_A3": 13.9, "largest_move_of_the_host_A": 0.15, "guest_Bader_charge_e": -1.25, "segregation_energy_eV": 0.11}}], "lowest_form": {"segregation_energy_eV": {"r²SCAN": -1.35, "PBEsol": -1.19, "RPBE": -1.23}, "agreement": "The methods agree on the sign. In r²SCAN, PBEsol and RPBE the interface binds the guest. They span 0.16 eV, or 12% of the largest."}, "cohesion": {"method": "The cell is parted between its two materials by 13 Å of vacuum, with a dipole correction, and relaxed. The change in the work of separation is the guest's energy on the faces less that in its lowest form at the interface (Rice and Wang's measure), so a positive one strengthens it and a negative one embrittles it. This is ideal brittle parting, with no plasticity, and it matters only as far as the guest gathers there. r²SCAN relaxed 8 of the potential's forms on the faces. The two materials stay joined at the cell's second interface.", "lab_check": "This sort missed its lab check, of the sign of a guest's effect on adhesion. With the guest in the lowest form that counted on either face, r²SCAN (in some cases r²SCAN+rVV10) had the right sign in 12 of 13 cases where it lowers a measured adhesion, and in 6 of 11 where it raises one (3 of 11 before we found values on oxides' faces unsound, and stopped counting them). With the guest kept on the wire's face those were 9 of 13 and 9 of 11. Most of the measurements are loose, and a bare face can be far more reactive than a real one.", "doubts": ["Some of these results are doubtful; see the notes after them."], "with_the_guest_on_the_face_of_the_wire": {"form": "1.3 Å beyond the outermost plane of the face of TiSi2, with one Si site left empty 1.9 Å away", "r²SCAN": {"site_without_the_guest": {"neighbours": "3 Si at a mean 2.54 Å and 4 Ti at a mean 2.75 Å"}, "guest_off_that_site_A": 1.94, "guest_to_neighbours_A": {"Si": [2.13], "Ti": [2.55, 2.65]}, "largest_move_of_the_host_A": 0.43, "guest_Bader_charge_e": -1.34, "change_in_work_function_eV": 0.21, "segregation_energy_eV": -1.8}, "change_in_work_of_separation_eV_per_guest": {"r²SCAN": -0.45, "PBEsol": 0.04, "RPBE": -0.55}}, "with_the_guest_on_the_face_of_the_other_material": {"form": "1.8 Å beyond the outermost plane of the face of TaN, with one Si site left empty on the other face", "r²SCAN": {"site_without_the_guest": {"neighbours": "3 Si at a mean 2.64 Å and 4 Ti at a mean 2.68 Å"}, "guest_to_neighbours_A": {"Ta": [2.46, 2.46, 2.47], "N": [3.21]}, "largest_move_of_the_host_A": 0.26, "guest_Bader_charge_e": -1.03, "change_in_work_function_eV": -0.01, "segregation_energy_eV": -3.24}}, "notes_on_the_results": {"doubts": ["In r²SCAN, on the faces, the cell without the guest is magnetic, which may be an artefact.", "The clean TiSi2 parts more easily within itself, so this isn't where the joint would break, and its own atoms may also gain by staying on the other face."]}}, "structure": {"about": "The lowest form at the interface, relaxed in r²SCAN, in Å, from the guest outwards. The interface is normal to z.", "cell": [[11.873, 4.132, 0.0], [2.315, 12.397, 0.0], [0.434, 0.321, 24.169]], "atoms": "S 0.00 0.00 0.00; Ti 1.30 -0.68 -1.92; Ti -0.03 -2.45 0.15; Si -1.07 0.80 -2.08; Ti 2.15 1.21 0.17; Ta -0.12 0.00 2.49; Ti -2.14 1.34 0.16; Si 2.53 -1.59 0.40; Si -2.69 -1.35 0.46; Si -1.18 -2.09 -2.03; Si 0.09 3.12 0.48; Si 1.28 2.11 -2.01; Ta 2.78 -0.21 2.62; Ta 1.14 -2.61 2.61; Ta 1.51 2.42 2.62; Ti -3.43 -0.66 -1.88; Ta -1.76 -2.40 2.61; Ta -1.42 2.61 2.65; Ta -3.02 0.23 2.65; Ti -1.02 3.47 -1.87; Si 1.39 -3.41 -1.81; Si 3.67 0.78 -1.87; Ti -1.03 -0.66 -4.11; N 1.36 0.73 4.04; Si 1.38 0.73 -4.06; N -0.25 -1.66 4.04; N -1.51 0.94 4.07; Si -3.41 2.06 -2.02; Si 4.50 0.25 0.43; Si -2.25 -3.97 0.37; Si -4.56 0.23 0.42; Si -2.29 3.97 0.39; Si 3.69 -2.03 -1.87; Si 2.52 3.92 0.27; Si 1.32 -2.07 -4.06; Si -1.06 2.16 -4.09; Si 2.88 -4.11 0.39; Si -3.39 -3.39 -1.87; Ti -0.99 -4.77 -1.80; N 2.62 -1.87 4.09; N 0.09 3.31 4.12; Si -4.51 2.81 -0.07; Si -3.38 0.70 -4.09; N -3.11 -1.44 4.11; Si -0.97 -3.42 -4.05; Si 1.42 4.88 -1.87; Ti 3.72 3.49 -1.95; Ta -0.14 0.00 5.50; Ta 4.38 2.12 2.57; Ti 3.72 -0.64 -4.01; Ti 1.34 3.51 -4.05; Si 0.54 -5.50 0.39; Ta 3.97 -2.85 2.62; Ta 0.19 4.94 2.71; Ta -0.58 -4.98 2.62; Ti -4.83 -3.01 0.20; Ta -4.30 2.81 2.48; Si -3.46 -2.07 -4.05; Ta -4.60 -2.13 2.70; Ti 0.32 5.81 0.22; Si 5.01 3.00 0.24; Si 3.69 2.09 -4.06; N 4.27 0.49 4.08; N 2.98 3.12 4.07; N 0.98 -4.28 4.08; N -1.90 -4.05 4.10; N -2.81 3.55 4.05; N -4.42 1.16 4.06; Ta 2.74 -0.22 5.52; Ta 1.48 2.38 5.52; Ta 1.12 -2.61 5.51; Ta -1.75 -2.39 5.52; Ta -1.41 2.61 5.52; Ta 3.06 4.84 2.58; Ta -3.02 0.22 5.52; Ti 0.14 1.40 -6.16; Ti -3.41 3.50 -4.08; Si 0.22 -1.35 -6.22; Ti 1.38 -4.77 -4.04; Si -1.00 4.89 -4.01; Ta -3.38 -4.79 2.60; Si 3.78 -3.35 -4.07; Si -5.88 -2.04 -1.90; Si -2.27 0.00 -6.23; Si 2.51 -0.01 -6.16; Ti -3.39 -4.79 -4.03; Ti -2.21 -2.72 -6.20; Si -2.22 2.77 -6.18; N 1.36 0.73 6.97; N -0.26 -1.66 6.96; N -1.52 0.94 6.96; Si -4.49 -5.61 0.35; Si 2.54 2.80 -6.16; N 1.69 5.73 4.09; Ti 2.56 -2.71 -6.21; Si -3.39 -6.19 -1.86; N -4.75 -3.83 4.10; Ta 4.35 2.17 5.52; Si 3.73 4.88 -4.07; Ta 3.99 -2.83 5.52; Si -1.04 -6.15 -4.01; Si 0.11 4.19 -6.15; Si 0.15 -4.10 -6.22; Ta 0.20 5.00 5.54; Ta -0.50 -5.01 5.52; Si 3.69 6.21 -1.90; Ta -4.30 2.83 5.49; Ta -4.64 -2.18 5.54; Ti 5.04 5.63 0.16; N 2.62 -1.89 6.97; N 5.84 2.89 4.10; Ti -5.80 -4.78 -1.79; N 0.09 3.33 6.98; N -3.14 -1.45 6.97; Si -5.74 -3.41 -4.02; Si -4.55 -1.35 -6.22; Ti -4.61 1.39 -6.19; Ta 5.91 4.52 2.62; Ta 3.08 4.78 5.52; Si 4.96 -1.29 -6.15; Ti 4.91 1.42 -6.19; Ta -3.38 -4.79 5.53; Si 6.12 4.87 -1.99; Ti 6.09 3.45 -4.07; Ta -6.19 -4.60 2.61; N 4.24 0.50 6.97; N 2.97 3.11 6.97; N 1.00 -4.28 6.96; N 4.58 5.50 4.08; N -1.88 -4.06 6.97; Si 0.09 0.06 -8.29; N -2.80 3.55 6.97; N -4.41 1.16 6.96; N -3.50 -6.45 4.10; Ta -0.14 0.01 8.41; Si -2.14 -5.43 -6.18; Ti 2.51 5.58 -6.17; Si 0.13 2.83 -8.23; Si -4.62 -4.09 -6.19; Si -2.17 -1.32 -8.36; Ti 2.54 1.39 -8.26; Ti -2.25 1.41 -8.36; Ta 2.73 -0.22 8.42; Ti 0.21 -2.71 -8.44; Si 2.60 -1.34 -8.38; Ta 1.12 -2.61 8.41; Si 4.86 4.16 -6.17; Ta 1.48 2.39 8.44; Ta 4.63 7.14 2.62; Ta -1.76 -2.39 8.41; Ta -1.41 2.61 8.42; Ta -3.02 0.22 8.40; Ta -4.99 -7.15 2.60; N 1.70 5.72 6.97; N -4.76 -3.85 6.98; Ta 5.96 4.56 5.52; Si -5.81 -6.14 -4.01; Si -2.20 4.15 -8.23; Ta -6.26 -4.58 5.52; N 5.85 2.90 6.97; Si 2.47 4.16 -8.25; Si -4.68 0.02 -8.35; Si -2.22 -4.12 -8.36; Si 6.05 6.23 -4.08; Si -5.65 -7.55 -1.95; Si 2.57 -4.13 -8.34; Ti -6.79 -6.89 0.15; Si 4.88 0.04 -8.36; Ta 4.36 2.17 8.43; Ta 3.99 -2.83 8.43; Ta 0.20 4.99 8.43; Ta -0.50 -5.01 8.41; N -6.38 -6.25 4.08; Si -4.55 2.81 -8.27; Ta -4.30 2.83 8.41; Ta -4.64 -2.18 8.42; Ti 6.06 7.64 -1.98; N -0.28 -1.66 9.83; N -1.50 0.95 9.82; Si 0.28 -5.46 -8.35; Ti -4.61 -2.72 -8.43; N 4.58 5.51 6.97; N 1.36 0.73 9.89; Ti 0.16 5.56 -8.34; Si 4.89 2.83 -8.33; N -3.50 -6.46 6.98; Ta 3.09 4.78 8.42; Ta 4.69 7.17 5.51; Ti -4.56 -6.84 -6.12; Ta -3.38 -4.79 8.43; Ta -5.00 -7.18 5.52; N 2.59 -1.89 9.86; N -3.13 -1.44 9.83; N 0.10 3.33 9.88; Si 1.22 2.05 -10.18; Ti 1.22 -0.60 -10.40; Si 4.90 6.95 -6.17; Si -1.08 0.87 -10.62; N 4.23 0.52 9.85; N 0.99 -4.27 9.85; N 2.98 3.12 9.90; N 6.18 7.88 4.04; N -1.88 -4.06 9.85; Si -1.05 -1.93 -10.60; N -4.43 1.16 9.82; N -2.81 3.56 9.87; Si -4.48 -5.48 -8.26; Ti -1.04 3.48 -10.40; Ti -3.52 -0.85 -10.44; Ti 4.90 5.55 -8.28; Si 3.57 0.60 -10.61; Ta 5.97 4.57 8.42; Si 1.71 -3.46 -10.61; N -6.38 -6.24 6.98; Ta -0.16 -0.02 11.33; Si -3.38 1.97 -10.66; Ti -0.86 -4.58 -10.44; Ta -6.26 -4.57 8.43; Ti 3.50 3.36 -10.39; N 1.70 5.69 9.83; Si 4.00 -1.96 -10.60; Ta -3.01 0.26 11.21; N -4.77 -3.86 9.87; Si -3.32 -3.50 -10.58; Ta 2.76 -0.20 11.32; Ta 1.03 -2.58 11.32; Ta -1.41 2.61 11.29; Ta -1.77 -2.39 11.34; Ta 1.47 2.39 11.44; Si 1.29 5.00 -10.65; N 5.89 2.88 9.86; Ta 4.70 7.17 8.42; Ta -5.00 -7.18 8.45; N 4.60 5.52 9.88; N 6.19 7.90 6.96; Si 5.77 2.26 -10.63; N -3.51 -6.45 9.89; Ta 3.93 -2.85 11.33; Ta -0.51 -5.06 11.23; Ta 4.40 2.19 11.33; Ta 0.19 5.00 11.30; Ta -4.56 -2.21 11.32; Si -6.97 -8.24 -6.17; Ta -4.33 2.78 11.32; Ta 5.58 -0.46 11.32; Si 3.68 6.04 -10.47; Ta 3.12 4.81 11.33; Ti -5.61 -4.79 -10.38; Si -3.31 -6.28 -10.59; Ti -6.94 -6.82 -8.25; Ta -3.37 -4.76 11.36; Si 6.12 5.03 -10.46; N -6.39 -6.25 9.90; Ta 6.00 4.51 11.36; Si -5.63 -7.48 -10.17; N 6.19 7.89 9.86; Ta 4.67 7.24 11.37; Ti 6.24 7.70 -10.40; Ta -5.00 -7.18 11.45"}, "notes_on_the_results": {"doubts": ["In r²SCAN, at the interface, the cell without the guest is magnetic, which may be an artefact."]}, "run_times": ["relaxations with the learned potential PET-MAD, which propose the guest's sites, 3 runs (96 to 259 atoms): 54 to 894 s each on 16 vCPUs (AMD EPYC, Intel Xeon).", "r²SCAN relaxation, 2 runs (96 atoms): 71 to 152 s each on 8 vCPUs (AMD EPYC, Intel Xeon).", "r²SCAN single point, with a search for lower electronic states, in the DFT code, 2 runs (96 atoms): 318 to 828 s each on 8 vCPUs (AMD EPYC, Intel Xeon).", "PBEsol stresses of the perfect crystal, for its lattice, in the DFT code (6 atoms): 76 s on 16 vCPUs (AMD EPYC).", "PBEsol single point, with a search for lower electronic states, in the DFT code, 2 runs (96 atoms): 182 to 1,038 s each on 8 vCPUs (AMD EPYC, Intel Xeon).", "RPBE stresses of the perfect crystal, for its lattice, in the DFT code (6 atoms): 59 s on 16 vCPUs (AMD EPYC).", "RPBE single point, with a search for lower electronic states, in the DFT code, 2 runs (96 atoms): 148 to 357 s each on 8 vCPUs (AMD EPYC, Intel Xeon).", "r²SCAN relaxation, 13 runs (259 atoms): 25 to 66 s each on one H200.", "r²SCAN relaxation, 8 runs (259 atoms): 584 to 1,626 s each on 16 vCPUs (AMD EPYC, Intel Xeon).", "r²SCAN single point, with a search for lower electronic states, in the DFT code, 9 runs (259 atoms): 182 to 469 s each on one H200.", "PBEsol single point, with a search for lower electronic states, in the DFT code, 3 runs (259 atoms): 64 to 94 s each on one H200.", "RPBE single point, with a search for lower electronic states, in the DFT code, 3 runs (259 atoms): 79 to 153 s each on one H200.", "r²SCAN relaxation, in which at least one calculation stopped for want of memory, 3 runs: 296 to 477 s each on 16 vCPUs (AMD EPYC).", "r²SCAN relaxation, 2 runs (259 atoms): 872 to 1,368 s each on 32 vCPUs (AMD EPYC, Intel Xeon).", "r²SCAN single point, with a search for lower electronic states, in the DFT code, 2 runs (259 atoms): 457 to 458 s each on one H100.", "PBEsol single point, with a search for lower electronic states, in the DFT code, 2 runs (259 atoms): 96 to 116 s each on one H100.", "RPBE single point, with a search for lower electronic states, in the DFT code, 2 runs (259 atoms): 118 to 162 s each on one H100."]}